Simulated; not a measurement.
{"formula": "C14H19NO2", "space_group": "P2_1", "property": "effective masses", "method": {"name": "r²SCAN+rVV10 without spin–orbit coupling or phonons, as the bare bands' conductivity masses, averaged over each edge's carriers at 300 K", "program": "The DFT code and BoltzTraP2 26.3.1"}, "notes": ["A carrier's mass is the harmonic mean over directions.", "The distance to the next band is the least at one k-point, among the states within 0.1 eV of the edge.", "Coordinates of k are in the reciprocal axes of the conventional cell.", "The remaining notes are on the crystal's structure and ground state.", "In a crystal of molecules, the gap in r²SCAN+rVV10 was typically 35 to 45% narrower than by G₀W₀ in our tests."], "values": {"electron_mass_mₑ": 4.4, "electron_masses_by_direction_mₑ": {"at 7° from [10−1]": 2.2, "at 11° from [101]": 5.3, "along b": 20}, "electron_density_of_states_mass_mₑ": 6.5, "effective_density_of_conduction_states_at_300_K_per_cm3": 4.1e+20, "conduction_bottom_at": "zone-boundary point k = (0.5, 0.5, −0.5)", "distance_to_the_next_conduction_band_eV": 0.0, "hole_mass_mₑ": 3.9, "hole_masses_by_direction_mₑ": {"along b": 1.7, "at 3° from a": 6.1, "at 3° from the normal to the ab plane": 46}, "hole_density_of_states_mass_mₑ": 5.6, "effective_density_of_valence_states_at_300_K_per_cm3": 3.3e+20, "valence_top_at": "zone-boundary point k = (0.5, 0, 0)", "distance_to_the_next_valence_band_eV": 0.17}, "structure": {"cell": {"a": 8.151, "b": 9.436, "c": 8.677, "beta": 110.59}, "sites": [["C", "2a", 0.023, 0, 0.4123], ["C", "2a", 0.0596, 0.5688, 0.4786], ["C", "2a", 0.1684, 0.6937, 0.2256], ["C", "2a", 0.2009, 0.2144, 0.1407], ["C", "2a", 0.2032, 0.6501, 0.5262], ["C", "2a", 0.2208, 0.0751, 0.0976], ["C", "2a", 0.249, 0.3244, 0.0588], ["C", "2a", 0.3018, 0.6883, 0.7029], ["C", "2a", 0.2834, 0.7063, 0.4059], ["C", "2a", 0.2886, 0.0467, 0.9749], ["C", "2a", 0.3164, 0.298, 0.9352], ["C", "2a", 0.3373, 0.1578, 0.8932], ["C", "2a", 0.4444, 0.2073, 0.6637], ["C", "2a", 0.4638, 0.6338, 0.4393], ["H", "2a", 0.0136, 0.8846, 0.4201], ["H", "2a", -0.0033, 0.5459, 0.3483], ["H", "2a", 0.0389, 0.5293, 0.7169], ["H", "2a", 0.0449, 0.7498, 0.2009], ["H", "2a", 0.1631, 0.025, 0.4513], ["H", "2a", 0.1491, 0.2374, 0.2374], ["H", "2a", 0.1367, 0.5837, 0.1896], ["H", "2a", 0.1844, -0.0123, 0.16], ["H", "2a", 0.2168, 0.6938, 0.7757], ["H", "2a", 0.2353, 0.4331, 0.0922], ["H", "2a", 0.2335, 0.7384, 0.1458], ["H", "2a", 0.367, 0.7906, 0.7104], ["H", "2a", 0.3143, 0.8184, 0.4351], ["H", "2a", 0.3055, 0.9379, 0.9422], ["H", "2a", 0.3518, 0.3839, 0.871], ["H", "2a", 0.4052, 0.6112, 0.7624], ["H", "2a", 0.4272, 0.435, 0.4906], ["H", "2a", 0.4419, 0.0195, 0.7657], ["H", "2a", 0.4542, 0.1517, 0.4314], ["O", "2a", 0.4104, 0.3351, 0.6476], ["O", "2a", 0.4481, 0.4882, 0.4013], ["N", "2a", 0.4099, 0.1224, 0.774]], "relaxed_in": "r²SCAN+rVV10", "starting_structure": "a measured one from the Crystallography Open Database"}, "ground_state": {"method": "r²SCAN+rVV10", "program": "dft", "energy_above_hull_meV_per_atom": 137, "magnetic_order": "none"}, "notes_on_the_results": {"notes": ["Two bands meet at the conduction bottom, to within 5 meV.", "The remaining notes are on the crystal's structure and ground state.", "Its volume ends 6% smaller than in the measured structure from which it began. The calculation leaves out thermal and zero-point expansion."], "on_the_method": {"known_error": "We have no test on crystals of molecules or on bands as narrow as its electrons' and holes', whose masses depend strongly on the functional, and whose real carriers often hop as small polarons."}}, "run_times": {"this_property": ["r²SCAN+rVV10 single point with band energies, 6 runs (72 atoms, 16 k-points): from 11 s (bands at 2 k-points) to 2.8 min (bands at 320 k-points) on 16 vCPUs, summing to 5.9 min.", "BoltzTraP2, band interpolation and Boltzmann transport (72 atoms, 8 bands, 471 irreducible k-points): 4 s on 4 vCPUs (Intel Xeon).", "Together these used 95 vCPU-minutes."]}}